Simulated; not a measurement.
{"formula": "CaAu2F12", "space_group": "P-4m2", "property": "refractive index and optical absorption", "method": {"name": "r²SCAN+rVV10 by independent particles, moved to HSE06's gap, without excitons, local fields, phonons or spin–orbit coupling", "program": "dft", "known_error": "In our tests on 54 crystals with direct gaps over 1.2 eV, it missed the refractive index measured below the gap by 3% on average, while Abbe numbers were about a quarter too high, and absorption near the edge was often only half the measured."}, "notes": ["Local fields would lower the index and the absorption most for light polarised perpendicular to its layers. In our tests on four layered semiconductors, that index less the one within the layers was 0.2 to 0.6 too high, so a large birefringence may be half the real one, and a small one many times too small or of the wrong sign. If p, d or f levels of Au form a band edge, spin–orbit coupling mixes them, which can brighten a weak or forbidden transition, though not one that parity forbids, and can shrink the spread between polarisations.", "If this gap lies between the filled and the empty d levels of Au, excitations within that shell can absorb light far below it.", "The onsets share the error of HSE06's gap. In our one test on a compound with trivalent Cu, Ag or Au, the mixed-valent AgO, HSE06's gap was a few tenths of an eV narrower than the measured one, though it often overstates other metals' gaps between d levels.", "The remaining notes are on the crystal's structure and ground state.", "A real form can lie above another if it is made at high pressure or temperature. DFT can also misrank two forms, as r²SCAN puts rutile above anatase, and hcp Co above bcc.", "In our tests on compounds of Rh, Ir, Pd, Pt or Au with oxygen or a halogen, the gap in r²SCAN+rVV10 was typically 30 to 50% narrower than HSE06's, which may itself be too wide."], "structure": {"cell": {"a": 6.014, "c": 6.466}, "sites": [["Ca", "1a", 0, 0, 0], ["Au", "2g", 0, 0.5, 0.2391], ["F", "2g", 0, 0.5, 0.5315], ["F", "2g", 0, 0.5, 0.9435], ["F", "8l", 0.2066, 0.2579, 0.2282]], "relaxed_in": "r²SCAN+rVV10", "starting_structure": "a calculated one from the Materials Project"}, "values": {"refractive_index_at_long_wavelengths": 1.72, "electronic_permittivity": 2.95, "refractive_index_at_589_nm": 1.76, "birefringence_at_long_wavelengths": 0.005, "birefringence_at_589_nm": 0.001, "abbe_number": 21, "onset_of_direct_absorption_at_1_per_μm_eV": 3.98, "onset_above_band_gap_eV": 0.18, "onset_of_direct_absorption_at_10_per_μm_eV": 4.24, "direct_absorption_at_589_nm_per_μm": 0, "efficiency_of_an_ideal_solar_cell_0.5_μm_thick_by_direct_absorption_percent": 0.1}, "ground_state": {"method": "r²SCAN+rVV10", "program": "dft", "energy_above_hull_meV_per_atom": 34, "magnetic_order": "none"}, "notes_on_the_results": {"notes": ["Every transition is moved up by 1.62 eV, which makes the least direct gap 3.79 eV, as in HSE06. That is also its band gap.", "The transition across r²SCAN+rVV10's least direct gap, at M, is forbidden or nearly so: its Kane energy 2|p|²/m is under 0.01 eV. The first transition at that point whose mean Kane energy is 1 eV or more lies 1.57 eV higher.", "Some polarisation reaches 1 per μm at 3.95 eV, and at 4.11 eV all of them do, a spread of 0.16 eV. By axis, it is first reached at 3.95 eV across c and 4.11 eV along c.", "Up to 11 eV, the mean ε₂, smoothed, has peaks of 1.0 at 4.4 eV, 4.3 at 6.3 eV and 7.9 at 7.7 eV.", "Spin–orbit coupling, which is left out, narrows the band gap by 0.09 eV, but hardly changes the least direct one.", "In hindsight, the test on AgO probably shows no error of HSE06's.", "The remaining notes are on the crystal's structure and ground state.", "The crystal lies 34 meV per atom above another structure of this formula, one built by analogy in space group C2."]}, "run_times": {"this_property": ["HSE06 single point with band energies, 2 runs (15 atoms, 54 k-points, bands at 1 k-point): 35 to 79 s each on 16 vCPUs.", "r²SCAN+rVV10 single point with independent-particle optics, 2 runs (15 atoms, 5×5×5 k-mesh): 24 s (1 k-point for the optics, 28 empty bands) and 4.0 min (54 empty bands) on 4 vCPUs (Intel Xeon 6975P-C).", "Together these used 48 vCPU-minutes."]}}